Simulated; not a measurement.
{"formula": "BaCuScS3", "space_group": "Cmcm", "property": "surface energy and band edges", "of": {"face": "(1 3 0)", "termination": "Cu, with Ba at 0.50 Å beneath it as cut"}, "method": {"name": "r²SCAN on a slab, with HSE06 for the band edges that are marked so", "program": "dft", "known_error": "In our tests on ten faces, ionisation energies were on average 0.4 eV off in HSE06 and 0.8 in r²SCAN, and up to 1.1 and 1.7 too low (MgO), and seven faces' affinities 0.3 and 0.4 eV off on average, and up to 0.9 and 1.2; the surface energy is untested."}, "notes": ["The cut breaks 6.9 Ba–S (3.12 to 3.24 Å), 4.6 Cu–Sc (3.16 Å), 4.6 Sc–S (2.64 Å) and 2.3 Cu–S (2.33 Å) bonds per nm², for the two new faces together.", "The Cu–Sc pairs were taken for bonds by their distances alone. Here those atoms are at most weakly bonded to each other, so those pairs are better read as contacts.", "The slab is bare and stoichiometric. A learned potential (PET-OMat) chose its cut and starting positions, from which r²SCAN relaxed it, with its middle held. A reconstruction may have been missed.", "The remaining notes are on the crystal's structure and ground state.", "r²SCAN puts Cu's and Ag's filled d levels too high, so such a compound's gap is typically 0.6 to 1.1 eV too narrow, and can close."], "structure": {"cell": {"a": 3.894, "b": 13.446, "c": 9.804}, "sites": [["Ba", "4c", 0, 0.256, 0.25], ["Cu", "4c", 0, 0.5329, 0.25], ["Sc", "4a", 0, 0, 0], ["S", "4c", 0, 0.9375, 0.25], ["S", "8f", 0, 0.3732, 0.5544]], "relaxed_in": "r²SCAN", "starting_structure": "a calculated one from the Materials Project", "slab": {"atoms": 72, "thickness_A": 17.6, "surface_cell": {"a": 8.91, "b": 9.8, "gamma": 90.0}}}, "values": {"surface_energy_J_per_m2": 0.46, "ionisation_energy_eV": 3.9, "electron_affinity_eV": 2.84, "ionisation_energy_hse06_eV": 4.4, "electron_affinity_hse06_eV": 2.63, "gap_at_face_eV": 1.06, "tensile_surface_stress_averaged_over_directions_N_per_m": 0.8, "outer_atoms_move_out_from_slab_middle_A": {"Cu": -0.45}}, "ground_state": {"method": "r²SCAN", "program": "dft", "energy_above_hull_meV_per_atom": 0, "magnetic_order": "none"}, "run_times": {"this_property": ["The learned potential PET-OMat, first guess at the structure, which DFT may not use (12 atoms): 9 s on 4 vCPUs (AMD EPYC).", "The learned potential PET-OMat, screening and relaxations of candidate slabs, 3 runs (at most 128 atoms): from 41 s (1 face) to 3.8 min (14 faces) on 16 vCPUs (AMD EPYC), summing to 5.7 min.", "r²SCAN relaxation in a fixed cell, 6 runs (cell with vacuum): from 14 s (36 atoms, 5 k-points, 6 steps) to 2.2 min (108 atoms, 4 k-points, 7 steps) on 16 vCPUs (AMD EPYC), summing to 6.0 min.", "r²SCAN single point, 8 runs (cell with vacuum): from 25 s (48 atoms, 9 k-points) to 66 s (108 atoms, 9 k-points) on 16 vCPUs (AMD EPYC), summing to 5.2 min.", "r²SCAN single point, 5 runs: from 10 s (12 atoms, 81 k-points) to 38 s (36 atoms, 5 k-points, cell with vacuum) on 4 vCPUs (AMD EPYC), summing to 1.8 min.", "r²SCAN single point with band energies, 3 runs (cell with vacuum): from 90 s (72 atoms, 9 k-points, bands at 14 k-points) to 3.7 min (108 atoms, 9 k-points, bands at 12 k-points) on 16 vCPUs (AMD EPYC), summing to 7.0 min.", "r²SCAN single point with band energies, 2 runs (12 atoms, bands at 1 k-point): 11 s (81 k-points) and 11 s (48 k-points) on 4 vCPUs (AMD EPYC).", "HSE06 single point with band energies (12 atoms, 81 k-points, bands at 1 k-point): 33 s on 16 vCPUs (AMD EPYC).", "HSE06 single point, 2 runs (cell with vacuum): 21 min (36 atoms, 5 k-points) and 1.7 h (48 atoms, 4 k-points) on 16 vCPUs (AMD EPYC).", "HSE06 single point (72 atoms, 4 k-points, cell with vacuum): 69 min on 32 vCPUs (AMD EPYC).", "Together these used 77 vCPU-hours.", "These runs were for 3 cuts of its faces together."]}}